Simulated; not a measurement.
{"formula": "NiRh6Zn", "space_group": "C2/m", "property": "magnetic ground state among collinear orders", "method": {"name": "r²SCAN", "program": "dft", "known_error": "On metals of V to Ni other than oxides and halides in our tests, it told rightly whether a magnet has a net moment or is an antiferromagnet in 82 of 96, made strong magnets' net moments 14% too large on average, and gave moments to 13 of 22 that have no magnetic order. Its competing phases and elements may have used any of our builds. Put on one zero, their energies agreed within 0.13 meV per atom in nine of ten, but about one magnetic run in fifty ended in another state."}, "notes": ["The moments are spins alone, and a site's is that within a sphere whose radius is about 0.4 of its atom's shortest bond.", "A label such as Rh1 counts that element's sites, in the structure's order.", "Moments that are too large can reverse the polarisation's sign, as they do in iron.", "In our tests r²SCAN made most magnetic metals' net moments too large, a few by over half. A weak moment can be several times too large, and even a large one may not be real."], "caution": "Some of these results are doubtful; see the notes after them.", "structure": {"cell": {"a": 8.415, "b": 3.763, "c": 7.534, "beta": 116.61}, "sites": [["Ni", "2a", 0, 0, 0], ["Rh", "4i", 0.25, 0, 0.3737], ["Rh", "4i", 0.2492, 0, 0.8755], ["Rh", "4i", 0.4991, 0, 0.7561], ["Zn", "2c", 0, 0, 0.5]], "relaxed_in": "r²SCAN", "starting_structure": "a calculated one from the Alexandria database"}, "values": {"magnetic_order": "ferromagnetic", "kind_of_order_is_decided_in_this_method": true, "net_moment_μB_per_formula_unit": 1.74, "magnetisation_T": 0.19, "site_moments_μB": {"Ni": 0.92, "Rh1": 0.1, "Rh2": 0.22, "Rh3": 0.16}, "spin_polarisation_at_fermi_level_percent": -23, "list_of_orders": [{"order": "parallel spins", "energy_meV_per_magnetic_atom": 0}, {"order": "spins opposed in none of the Ni–Ni pairs at 3.76 Å, none at 4.61 Å and half at 7.04 Å", "energy_meV_per_magnetic_atom": 3.7}, {"order": "spins opposed in none of the Ni–Ni pairs at 3.76 Å, half at 4.61 Å and 1/4 at 7.04 Å", "energy_meV_per_magnetic_atom": 24}, {"order": "spins opposed in all of the Ni–Ni pairs at 3.76 Å, half at 4.61 Å and half at 7.04 Å", "energy_meV_per_magnetic_atom": 45}]}, "ground_state": {"method": "r²SCAN", "program": "dft", "energy_above_hull_meV_per_atom": 22}, "notes_on_the_results": {"notes": ["By their coarse meshes of k-points, the list's energies can be several meV off.", "The polarisation is averaged over about 0.1 eV, and is negative since it favours the minority spin.", "This is the lowest state found from eight collinear starts. The list's distances and energies, per Ni, are from rougher runs with fewer k-points, on the structure relaxed from parallel spins. With the two compared states relaxed and with the full k-points, the best other state lies 5.1 meV per Ni higher. The list leaves out further states, from +46 up."]}}